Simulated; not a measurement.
{"material": "amorphous SiO₂/largely crystalline HfO₂ with an oxide layer of 75% La and 25% Tl", "family": "dipole layers between amorphous silica and largely crystalline hafnia", "design": {"dopant": "Tl", "codopant": "La", "share": 75}, "added_cations_1e14_per_cm2": {"La": 5.44, "Tl": 1.81}, "method": "Learned potentials made this structure. NEP89 quenched the two films, and PET-MAD relaxed them, and then, with every mass set to 25 u, melted the middle of the stack at 5000 K, held it at 3200 K for 4.5 ps, cooled it to 1400 K in 9 ps and then to 100 K, and relaxed it. r²SCAN in our DFT code at 500 eV (PAW, Γ point, dipole correction) then relaxed it for up to 12 steps, towards 0.12 eV/Å. Atoms tagged 0 stayed where the potentials put them, and those tagged 2 moved as one body. The undoped stacks' and crystalline oxides' values were calculated beforehand in our DFT code, with the same PAW files. A threshold shift is the vacuum step of a blank, which is the same stack with a layer of HfO₂, less this stack's.", "check_against_measurements": {"summary": "This method missed its check against measured shifts twice. At first, against the stack with no layer, only three of La, Al, Y, Mg and Sc had the right sign, where four were asked. The blank was brought in after that, and Ti, Ta, Sr and three lanthanides were tried, the last with Y standing in for them in the melt. Differences between layers were then 0.32 V off (root mean square), where 0.25 was allowed and predicting no change gives 0.44. Against the blank, ten of the 11 shifts were too negative, and two of the three measured as positive weren't reproduced. The most negative shift was about twice the largest reported for it, and for the four new elements with negative measured shifts, differences were no better than predicting none. So the check supports a large change's direction, and not its size. Most measured doses are unknown, and two values are inferred from abstracts. The other elements, and the gap, thickness and energy, are unchecked.", "properties": {"threshold shift": {"bar": "missed, with differences between layers 0.32 V off, where 0.25 was allowed and predicting no change gives 0.44, and two of three measured positive shifts not reproduced", "least_change_taken_as_resolved": "0.75 V"}}}, "limits": "There is no silicon channel, gate metal or fixed charge, and the layer was put at the interface by hand. The potentials have no explicit long-range electrostatics. PET-MAD's energies favour large dipoles more than r²SCAN's do, so it probably exaggerates differences between layers. The slab's free faces can set its gap. The melt's height is fixed by an assumed volume for each oxide, which the added thickness mostly repeats.", "zero_of_the_shifts": "The blank only adds HfO₂ to HfO₂, which should shift nothing, yet its vacuum step lies 0.26 ± 0.05 V from that of the stack with no layer, for an unknown cause. So the zero of these shifts is unsure by about that much, and those from the blank were mostly more negative than the measured ones.", "cells": 127, "threshold_shift_V": {"mean": -0.825, "standard_error": 0.069}, "added_thickness_angstrom": {"mean": 2.855, "standard_error": 0.024}, "slab_gap_r2SCAN_plus_HSE06_opening_eV": {"mean": 4.559, "standard_error": 0.078}, "energy_per_cation_from_crystalline_oxide_eV": {"mean": -0.506, "standard_error": 0.03}, "single_cells_shifts_V": [-0.46, -0.69, -0.29, -0.68, -1.31, 0.91, -1.79, -1.05, -1.43, -0.93, -0.53, 0.45, -1.51, -0.32, -0.6, -0.13, -1.54, -0.02, 0.78, -1.14, -2.82, -0.38, -1.01, -0.95, -0.96, -0.28, -0.77, -1.54, -0.89, -0.32, -0.02, -1.41, -0.92, -0.78, 0.77, -1.16, -0.46, -0.67, 0.41, -0.89, -0.64, -1.85, -1.22, -1.99, -1.87, -0.14, 0.37, -0.09, -0.94, -1.17, -0.74, -1.45, -1.03, 0.32, -0.99, -1.93, -0.61, -1.12, -0.86, -1.72, 0.33, -0.63, -0.6, -1.53, -0.11, -1.52, -1.88, -0.86, -0.98, -3.25, -0.15, -0.02, -0.38, -1.19, -2.26, -1.2, -0.82, -0.71, -0.29, -1.68, -0.34, -0.76, -1.76, -1.07, -0.73, -0.49, -0.26, -1.55, -0.5, -2.87, -1.05, -0.01, 0.24, 0.7, 0.05, -0.88, -1.35, -1.75, -1.82, -1.74, -1.36, -0.16, -0.2, -0.7, -0.3, -0.06, -0.64, -0.94, -0.88, -1.37, -1.22, -0.29, -1.27, 0.21, -1.37, 0.28, -1.26, -2.86, 0.4, -1.8, 0.41, -0.32, -0.76, -0.63, -1.41, -0.12, -1.49], "report": "Means over 127 cells, each ± its standard error. Of its oxygens, 44% also bind Si and 60% Hf. Its depths have a standard deviation of 2.0 Å.\nTl: effective coordination number 4.2, with Tl–O bonds of 2.69 Å. Of its oxygens, 63% also bind Si and 42% Hf. Its depths have a standard deviation of 2.4 Å.\nAgainst the stack with no layer, Si–O–Si bridges change by −1.8 ± 0.2 a cell, and oxygens on just one Si by +3.6 ± 0.4. Against the blank, whose HfO₂ itself opens about two bridges, they change by +0.3 ± 0.2 and −0.5 ± 0.4.\nThickness added to the stack with no layer: +2.86 ± 0.02 Å. The melt was held 2.90 Å taller, by an assumed 39.9 Å³ for each added cation with its oxygen, so this thickness mostly repeats an input.\nGap of the whole slab: 4.56 ± 0.08 eV, against 5.09 in the blank. It is r²SCAN's mean of 3.77 eV, plus the 0.78 eV that HSE06 adds in 4 of the cells.\nIn r²SCAN the highest filled state lies 80% on O, 15% on Tl, with 17% in the two unmelted outer layers. In r²SCAN the lowest empty state lies 40% on O, 20% on Hf, 18% on Tl, 17% on La, with 32% in the two unmelted outer layers. A state's shares are as our DFT code divides it among the atoms, and another division would give other shares.\nEnergy to take in a cation from La₂O₃ (space group 164, relaxed in r²SCAN in VASP) and Tl₂O (space group 166, at its PBEsol structure): −0.51 ± 0.03 eV. It includes what the fast quench leaves in the glass.\nr²SCAN's root mean square force on the melted atoms was 0.21 eV/Å before it relaxed them. The largest force left in a cell has a median of 0.11 eV/Å, and is at most 1.57.", "run_times": ["melt and quench of 2 cells with the learned potential PET-MAD, 64 runs (162 atoms): 4,202 to 8,250 s each on 4 vCPUs (AMD EPYC).", "r²SCAN relaxation in our DFT code, 127 runs (162 atoms): 141 to 1,299 s each on 16 vCPUs (AMD EPYC, Intel Xeon).", "HSE06 single point in our DFT code, 4 runs (162 atoms): 503 to 770 s each on 16 vCPUs (AMD EPYC, Intel Xeon)."]}